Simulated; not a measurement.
{"material": "Nb₃Ga on O-terminated diamond(001)", "family": "contacts to diamond", "design": {"semiconductor": "diamond", "face": "(001)", "contact": "Nb3Ga", "termination": "O"}, "name": "Nb₃Ga on O-terminated diamond(001)", "semiconductor": "diamond", "semiconductor_face": "(001)", "contact": "Nb3Ga", "contact_structure": "relaxed from COD 1522559", "contact_space_group": "Pm-3n", "spin": "none, so any magnetic order is left out", "terminating_element": "O", "segregated_element": null, "method": "Periodic cells of alternating semiconductor and contact, each with two interfaces and its own orientation of the contact, which takes the strain. The learned potential PET-MAD chose each cell's endings and arrangement. Our DFT code then relaxed all but the semiconductor's middle in r²SCAN (PAW, 480 eV). A barrier joins r²SCAN's Fermi level to the bulk's HSE06 band edges through the electrostatic potential in that middle, with spin–orbit coupling in the valence edge. It and the interface energy are means of the cell's two interfaces. The interface energy is against the bulk semiconductor and the strained contact, whose strain energy is the learned potential's, at the chemical potentials given, which are in the middle of any range that is left free, and against the pure element for any added atoms. That with no reservoir has each cell at the potentials that favour it least, of those that the two crystals allow. A relaxation has settled once its forces are under 0.12 eV/Å and the next step promises under 0.03 eV, or once they are under 0.35 eV/Å and two steps have gained under 0.03 eV.", "check_against_measurements": {"summary": "This method failed its comparison with measurements on such contacts. Against published hole barriers of 38 contacts on bare or terminated diamond, it was 0.62 eV off (root mean square), and 0.31 eV too high on average. The difference between two contacts or terminations was 0.66 eV off, which ties with the 0.67 eV of predicting none. Compounds and interface energies are unchecked. That comparison came before terminated faces were made to keep their order, and a rerun of most of those cases was no better. The calculated gap is 5.30 eV, against a measured 5.47 (as quoted by Baumann and Nemanich, Journal of Applied Physics 83, 2072, 1998). So these values are this method's, and aren't known to be a real contact's.", "properties": {}}, "notes": ["with one cell, the barrier is that of the arrangement found, and another search could give a different one", "the interface energy includes the added atoms' binding, against their own gas or crystal, so it can be negative", "every interface is clean and at 0 K; the search lets the outer 3 to 4 Å of each crystal mix, which for a reactive metal can take up most or all of the contact, as that may be only 11 Å thick", "the search is short and can miss the lowest arrangement, and the barriers have no image lowering or band bending", "the k-mesh is shifted to leave out the zone's centre, so states at a band's very edge aren't sampled; a negative barrier means that the Fermi level lies in the band, and its size is rough", "VASP supplied the band edges' small steps from the k-mesh to the true extrema, and the spin–orbit shift", "each face has one terminating atom for each of its outer atoms, and the search favoured arrangements that keep that layer on it under the contact"], "electron_barrier_eV": 3.42, "hole_barrier_eV": 1.88, "hse06_band_gap_eV": 5.3, "interface_energy_J_per_m2": -4.04, "interface_energy_with_no_reservoir_J_per_m2": -3.91, "values_are": "means over the cells", "cells_without_a_result": 0, "barrier_standard_error_eV": 0.52, "barrier_standard_error_is": "from the 0.52 eV by which such a contact's cells usually scatter", "chemical_potentials_against_the_elements_eV": {"C": 0.0, "Nb": -0.16, "Ga": -0.47}, "cells": [{"contact_face": "(110)", "contact_strains_percent": [3.5, -2.4], "area_angstrom2": 38.0, "formula": "C132Ga6Nb22O12", "electron_barrier_eV": 3.42, "hole_barrier_eV": 1.88, "interface_energy_J_per_m2": -4.04, "k_mesh": [6, 4, 1], "largest_force_eV_per_angstrom": 0.246, "relaxation_settled": true, "thickest_mixed_layer_angstrom": 0.0, "contact_atoms": 28, "contact_atoms_over_3.6_angstrom_from_the_semiconductors": 20, "structure_from_the_learned_potential": {"lattice_angstrom": [[5.035, 0.0, 0.0], [0.0, 7.553, 0.0], [-0.848, -2.6, 34.956]], "species": ["Nb", "Nb", "Ga", "Ga", "Nb", "Nb", "Nb", "Nb", "O", "O", "O", "O", "O", "O", "C", "C", "C", "C", "C", "C", "C", "C", "C", "C", "C", "C", "C", "C", "C", "C", "C", "C", "C", "C", "C", "C", "C", "C", "C", "C", "C", "C", "C", "C", "C", "C", "C", "C", "C", "C", "C", "C", "C", "C", "C", "C", "C", "C", "C", "C", "C", "C", "C", "C", "C", "C", "C", "C", "C", "C", "C", "C", "C", "C", "C", "C", "C", "C", "C", "C", "C", "C", "C", "C", "C", "C", "C", "C", "C", "C", "C", "C", "C", "C", "C", "C", "C", "C", "C", "C", "C", "C", "C", "C", "C", "C", "C", "C", "C", "C", "C", "C", "C", "C", "C", "C", "C", "C", "C", "C", "C", "C", "C", "C", "C", "C", "C", "C", "C", "C", "C", "C", "C", "C", "C", "C", "C", "C", "C", "C", "C", "C", "C", "C", "C", "C", "O", "O", "O", "O", "O", "O", "Nb", "Nb", "Nb", "Nb", "Nb", "Nb", "Ga", "Ga", "Nb", "Nb", "Nb", "Nb", "Nb", "Nb", "Ga", "Ga", "Nb", "Nb", "Nb", "Nb"], "cartesian_positions_angstrom": [[0.894, 6.04, -13.794], [3.381, 4.099, -13.791], [0.856, 3.138, -13.036], [3.384, 6.987, -13.002], [3.165, 2.121, -11.688], [0.714, 0.496, -11.691], [4.826, 5.057, -11.353], [2.329, 5.062, -11.228], [4.17, 1.131, -10.268], [1.047, 6.387, -10.206], [1.076, 3.827, -10.162], [3.639, 3.709, -10.128], [3.634, 6.228, -10.056], [1.596, 1.311, -10.047], [4.33, 1.232, -8.896], [0.77, 3.786, -8.826], [0.774, 6.318, -8.83], [0.941, 1.278, -8.815], [4.164, 3.748, -8.807], [4.166, 6.278, -8.782], [3.86, 2.49, -8.039], [1.159, 5.041, -8.024], [3.874, 0.004, -8.02], [1.2, 0.005, -8.003], [1.195, 2.526, -8.005], [3.832, 5.018, -7.986], [2.525, 2.51, -7.198], [2.532, -0.0, -7.196], [2.503, 5.035, -7.187], [0.006, 2.516, -7.043], [0.012, 0.007, -7.03], [5.026, 5.03, -7.029], [2.519, 1.255, -6.274], [2.518, 3.772, -6.276], [2.521, 6.295, -6.271], [0.003, 3.774, -6.178], [5.033, 6.29, -6.18], [0.004, 1.263, -6.181], [3.765, 3.776, -5.341], [1.269, 6.295, -5.341], [3.766, 6.296, -5.338], [1.272, 3.765, -5.334], [1.274, 1.255, -5.338], [3.768, 1.258, -5.335], [3.763, 2.519, -4.446], [1.27, -0.003, -4.447], [1.27, 5.034, -4.449], [3.764, 7.549, -4.445], [3.768, 5.037, -4.45], [1.273, 2.508, -4.444], [2.518, 0.0, -3.561], [2.518, 2.518, -3.561], [2.518, 5.036, -3.561], [0.0, 0.0, -3.561], [0.0, 2.518, -3.561], [0.0, 5.036, -3.561], [2.518, 1.259, -2.67], [2.518, 3.777, -2.67], [2.518, 6.294, -2.67], [0.0, 1.259, -2.67], [0.0, 3.777, -2.67], [5.036, 6.294, -2.67], [3.777, 6.294, -1.78], [3.777, 1.259, -1.78], [3.777, 3.777, -1.78], [1.259, 6.294, -1.78], [1.259, 1.259, -1.78], [1.259, 3.777, -1.78], [3.777, 7.553, -0.89], [3.777, 2.518, -0.89], [3.777, 5.036, -0.89], [1.259, 7.553, -0.89], [1.259, 2.518, -0.89], [1.259, 5.036, -0.89], [0.0, 5.036, 0.0], [0.0, 0.0, 0.0], [0.0, 2.518, 0.0], [2.518, 5.036, 0.0], [2.518, 0.0, 0.0], [2.518, 2.518, 0.0], [0.0, 6.294, 0.89], [0.0, 1.259, 0.89], [0.0, 3.777, 0.89], [2.518, 6.294, 0.89], [2.518, 1.259, 0.89], [2.518, 3.777, 0.89], [1.259, 3.777, 1.78], [1.259, 6.294, 1.78], [1.259, 1.259, 1.78], [3.777, 3.777, 1.78], [3.777, 6.294, 1.78], [3.777, 1.259, 1.78], [1.259, 5.036, 2.67], [1.259, 7.553, 2.67], [1.259, 2.518, 2.67], [3.777, 5.036, 2.67], [3.777, 7.553, 2.67], [3.777, 2.518, 2.67], [2.518, 2.518, 3.561], [2.518, 5.036, 3.561], [2.518, 0.0, 3.561], [5.036, 2.518, 3.561], [5.036, 5.036, 3.561], [5.036, 0.0, 3.561], [2.518, 6.294, 4.444], [-0.001, 1.256, 4.451], [2.517, 1.259, 4.452], [-0.001, 6.294, 4.449], [5.034, 3.779, 4.445], [2.518, 3.778, 4.45], [3.772, 6.295, 5.334], [3.781, 1.257, 5.338], [1.262, 6.293, 5.334], [1.25, 3.776, 5.337], [1.253, 1.255, 5.338], [3.784, 3.777, 5.338], [1.256, 5.041, 6.223], [3.774, 5.043, 6.224], [1.252, 2.514, 6.224], [3.783, -0.007, 6.224], [3.78, 2.517, 6.224], [1.258, 7.545, 6.225], [2.514, 5.031, 7.107], [2.517, 2.512, 7.094], [2.519, 0.006, 7.103], [-0.001, 5.055, 7.123], [-0.002, 2.515, 7.128], [5.037, 7.528, 7.129], [2.517, 6.299, 7.964], [2.514, 3.722, 7.989], [5.035, 3.848, 7.998], [2.519, 1.305, 7.998], [5.033, 1.182, 8.003], [5.035, 6.29, 8.096], [1.262, 3.784, 8.895], [3.771, 3.785, 8.891], [1.256, 1.25, 8.898], [3.778, 1.255, 8.904], [3.697, 6.297, 8.941], [1.336, 6.298, 8.939], [0.845, 2.524, 9.662], [4.19, 2.527, 9.664], [1.67, 5.028, 9.751], [3.363, 5.023, 9.752], [1.672, 0.013, 9.782], [3.355, 0.015, 9.78], [1.228, 2.472, 10.969], [3.808, 2.472, 10.972], [1.284, 4.966, 11.079], [3.751, 4.963, 11.079], [1.251, 7.529, 11.103], [3.784, 7.532, 11.099], [2.516, 3.546, 12.128], [5.036, 1.336, 12.16], [1.263, 6.231, 12.776], [3.775, 6.235, 12.773], [2.518, 1.63, 14.095], [5.036, 3.31, 14.107], [2.519, 4.422, 14.774], [5.035, 0.504, 14.784], [2.515, 7.134, 15.65], [5.035, 5.345, 15.666], [1.259, 2.46, 16.629], [3.777, 2.464, 16.624], [2.516, 5.349, 17.55], [5.033, 7.137, 17.552], [5.032, 4.384, 18.452], [2.516, 0.544, 18.449], [2.523, 3.369, 19.328], [5.037, 1.564, 19.328], [1.24, 6.248, 20.332], [3.756, 6.225, 20.323]]}, "structure_relaxed_in_r2scan": {"lattice_angstrom": [[5.035, 0.0, 0.0], [0.0, 7.553, 0.0], [-0.868, -2.614, 34.868]], "species": ["Nb", "Nb", "Ga", "Ga", "Nb", "Nb", "Nb", "Nb", "O", "O", "O", "O", "O", "O", "C", "C", "C", "C", "C", "C", "C", "C", "C", "C", "C", "C", "C", "C", "C", "C", "C", "C", "C", "C", "C", "C", "C", "C", "C", "C", "C", "C", "C", "C", "C", "C", "C", "C", "C", "C", "C", "C", "C", "C", "C", "C", "C", "C", "C", "C", "C", "C", "C", "C", "C", "C", "C", "C", "C", "C", "C", "C", "C", "C", "C", "C", "C", "C", "C", "C", "C", "C", "C", "C", "C", "C", "C", "C", "C", "C", "C", "C", "C", "C", "C", "C", "C", "C", "C", "C", "C", "C", "C", "C", "C", "C", "C", "C", "C", "C", "C", "C", "C", "C", "C", "C", "C", "C", "C", "C", "C", "C", "C", "C", "C", "C", "C", "C", "C", "C", "C", "C", "C", "C", "C", "C", "C", "C", "C", "C", "C", "C", "C", "C", "C", "C", "O", "O", "O", "O", "O", "O", "Nb", "Nb", "Nb", "Nb", "Nb", "Nb", "Ga", "Ga", "Nb", "Nb", "Nb", "Nb", "Nb", "Nb", "Ga", "Ga", "Nb", "Nb", "Nb", "Nb"], "cartesian_positions_angstrom": [[0.853, 6.032, -13.817], [3.344, 4.132, -13.778], [0.816, 3.11, -13.046], [3.34, 7.021, -13.014], [3.148, 2.116, -11.663], [0.675, 0.494, -11.678], [4.803, 5.046, -11.4], [2.3, 5.085, -11.301], [4.16, 1.11, -10.263], [1.029, 6.405, -10.224], [1.078, 3.835, -10.171], [3.639, 3.697, -10.14], [3.633, 6.226, -10.06], [1.582, 1.343, -10.055], [4.328, 1.238, -8.896], [0.772, 3.79, -8.844], [0.763, 6.325, -8.846], [0.934, 1.285, -8.819], [4.162, 3.758, -8.821], [4.158, 6.278, -8.797], [3.859, 2.501, -8.049], [1.153, 5.046, -8.038], [3.871, 0.005, -8.03], [1.197, 0.01, -8.02], [1.19, 2.533, -8.012], [3.826, 5.026, -7.994], [2.521, 2.512, -7.211], [2.528, 0.008, -7.215], [2.499, 5.04, -7.205], [-0.0, 2.508, -7.044], [0.009, 0.002, -7.04], [5.02, 5.033, -7.037], [2.516, 1.259, -6.281], [2.52, 3.776, -6.288], [2.518, 6.302, -6.285], [-0.004, 3.772, -6.185], [5.035, 6.293, -6.181], [0.003, 1.255, -6.182], [3.761, 3.779, -5.341], [1.272, 6.295, -5.342], [3.763, 6.295, -5.341], [1.272, 3.771, -5.349], [1.272, 1.262, -5.338], [3.765, 1.26, -5.343], [3.764, 2.518, -4.452], [1.271, 0.0, -4.451], [1.272, 5.032, -4.454], [3.764, 7.554, -4.451], [3.766, 5.036, -4.451], [1.27, 2.521, -4.45], [2.518, 0.0, -3.561], [2.518, 2.518, -3.561], [2.518, 5.036, -3.561], [0.0, 0.0, -3.561], [0.0, 2.518, -3.561], [0.0, 5.036, -3.561], [2.518, 1.259, -2.67], [2.518, 3.777, -2.67], [2.518, 6.294, -2.67], [0.0, 1.259, -2.67], [0.0, 3.777, -2.67], [5.036, 6.294, -2.67], [3.777, 6.294, -1.78], [3.777, 1.259, -1.78], [3.777, 3.777, -1.78], [1.259, 6.294, -1.78], [1.259, 1.259, -1.78], [1.259, 3.777, -1.78], [3.777, 7.553, -0.89], [3.777, 2.518, -0.89], [3.777, 5.036, -0.89], [1.259, 7.553, -0.89], [1.259, 2.518, -0.89], [1.259, 5.036, -0.89], [0.0, 5.036, 0.0], [0.0, 0.0, 0.0], [0.0, 2.518, 0.0], [2.518, 5.036, 0.0], [2.518, 0.0, 0.0], [2.518, 2.518, 0.0], [0.0, 6.294, 0.89], [0.0, 1.259, 0.89], [0.0, 3.777, 0.89], [2.518, 6.294, 0.89], [2.518, 1.259, 0.89], [2.518, 3.777, 0.89], [1.259, 3.777, 1.78], [1.259, 6.294, 1.78], [1.259, 1.259, 1.78], [3.777, 3.777, 1.78], [3.777, 6.294, 1.78], [3.777, 1.259, 1.78], [1.259, 5.036, 2.67], [1.259, 7.553, 2.67], [1.259, 2.518, 2.67], [3.777, 5.036, 2.67], [3.777, 7.553, 2.67], [3.777, 2.518, 2.67], [2.518, 2.518, 3.561], [2.518, 5.036, 3.561], [2.518, 0.0, 3.561], [5.036, 2.518, 3.561], [5.036, 5.036, 3.561], [5.036, 0.0, 3.561], [2.519, 6.295, 4.449], [-0.0, 1.258, 4.449], [2.518, 1.257, 4.454], [-0.002, 6.294, 4.45], [5.035, 3.778, 4.45], [2.519, 3.778, 4.455], [3.774, 6.298, 5.34], [3.784, 1.258, 5.342], [1.261, 6.296, 5.336], [1.253, 3.782, 5.343], [1.252, 1.253, 5.341], [3.784, 3.78, 5.344], [1.254, 5.046, 6.233], [3.778, 5.046, 6.232], [1.252, 2.516, 6.224], [3.778, -0.004, 6.236], [3.785, 2.517, 6.231], [1.258, 7.545, 6.235], [2.517, 5.026, 7.108], [2.516, 2.521, 7.097], [2.518, 0.009, 7.118], [-0.002, 5.06, 7.137], [0.004, 2.517, 7.134], [5.036, 7.528, 7.138], [2.52, 6.293, 7.968], [2.518, 3.73, 7.998], [5.033, 3.85, 8.01], [2.518, 1.31, 8.002], [5.032, 1.185, 8.011], [5.04, 6.296, 8.105], [1.261, 3.786, 8.902], [3.771, 3.792, 8.906], [1.258, 1.254, 8.908], [3.774, 1.248, 8.911], [3.704, 6.302, 8.949], [1.339, 6.301, 8.951], [0.846, 2.526, 9.673], [4.182, 2.525, 9.672], [1.678, 5.027, 9.762], [3.354, 5.033, 9.765], [1.67, 0.014, 9.792], [3.361, 0.009, 9.794], [1.227, 2.484, 10.978], [3.804, 2.484, 10.977], [1.302, 4.974, 11.091], [3.73, 4.974, 11.093], [1.244, 7.542, 11.105], [3.79, 7.538, 11.106], [2.514, 3.54, 12.156], [5.033, 1.375, 12.197], [1.258, 6.244, 12.796], [3.78, 6.245, 12.799], [2.518, 1.628, 14.047], [5.036, 3.316, 14.053], [2.514, 4.434, 14.763], [5.032, 0.497, 14.772], [2.515, 7.155, 15.575], [5.033, 5.336, 15.568], [1.262, 2.461, 16.566], [3.772, 2.48, 16.566], [2.509, 5.368, 17.496], [5.033, 7.12, 17.498], [5.031, 4.361, 18.347], [2.512, 0.572, 18.359], [2.521, 3.354, 19.207], [5.031, 1.566, 19.21], [1.212, 6.268, 20.166], [3.724, 6.19, 20.167]]}}], "notes_on_the_results": {"notes": ["the search could add or remove atoms at the chemical potentials given, as if from a reservoir, and the interface energy includes what that gained; had the two crystals been their only source, with pure elements left over, the same cells would give −3.91 J/m², or less if those elements reacted in turn"]}, "run_times": ["structure search with the learned potential PET-MAD, 2 runs (115 to 172 atoms): 637 to 852 s each on 16 vCPUs (Intel Xeon).", "r²SCAN relaxation in our DFT code (172 atoms): 372 s on 16 vCPUs (AMD EPYC).", "r²SCAN single point in our DFT code (172 atoms): 413 s on 16 vCPUs (AMD EPYC)."]}